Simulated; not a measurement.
{"property": "core-level binding energies and their shifts (XPS)", "surface": "hydroxylated anatase TiO₂(001), with 4.7 terminal OH per nm²", "species": "HfCp(NMe2)3 ((cyclopentadienyl)tris(dimethylamido)hafnium), after a reaction on the surface. It has become C11H24HfN3 (with H from the slab, bonded to the surface's O). Within the slab 1 O–H bond opened.", "structure_from": "r²SCAN+rVV10 in our DFT code relaxed it, after a search with a learned potential. That search was for the whole adsorbate and met this product on the way, so other products may lie lower, and the barrier to it wasn't calculated. In that functional it lies at -1.87 eV from the clean slab and the free adsorbate.", "series": ["Core levels of the products of the adsorption of compounds of Hf on hydroxylated anatase TiO₂(001), with 4.7 terminal OH per nm², changing the ligands", "Core levels of the products of the adsorption of HfCp(NMe2)3 on hydroxylated crystalline oxides, changing the oxide"], "slab": "The slab was cut from the bulk crystal, with 4 trilayers, of which the lowest 2 are held. Split water has opened every third row of its Ti–O–Ti bridges, at places that were sought with the learned potential PET-MAD and ranked in r²SCAN+rVV10. Its back has the same ending, which is held too. Here its cell has 35 H, 78 O, 36 Ti, Hf, 11 C and 3 N in all, on 1.28 nm², which makes 0.78 of the added species per nm². The spacing of the opened rows is this cell's, and the slab leaves out the real clean face's reconstruction. One OH in six gives no hydrogen bond.", "definition": "A binding energy is the energy that takes one electron out of that atom's core shell, with the other electrons relaxed and the nuclei held, as in the main line of an X-ray photoelectron spectrum (XPS). It counts from the clean face's vacuum level, with the substrate's own lines held where they are on the clean face, as spectra are aligned in practice. A measured spectrum counts from the sample's Fermi level, and so lies several eV lower, so it's the distances between the lines here, the substrate's included, that compare with one. A shift is this line less the other, so that a positive one is a higher binding energy. Its initial-state part is the change in the depth of the shell's Kohn–Sham level without a hole, and its final-state part is the rest, which is negative where the hole is better screened. Satellites, multiplets and vibrations are left out.", "method": "Plane-wave PAW DFT in VASP 6.6.1, in r²SCAN, HSE06 and PBEsol, all on that one structure, with a cutoff of 450 eV, real-space projectors, Gaussian smearing of 0.05 eV, a shifted 2×2 mesh, and the Coulomb kernel cut off across the vacuum. The PAW files are H, O, Ti_sv, Hf_sv_GW, C and N_GW. Each energy is the difference of two self-consistent total energies, with and without the hole (ΔSCF). The hole is spherical and has no spin, and the rest of the core is frozen. The runs have no spin. The electron leaves the slab. Our own classical correction turns the thin slab, with a hole in every cell, into a thick solid with one hole. It treats the hole as a charge in a layered dielectric (after Komsa and Pasquarello, Phys. Rev. Lett. 110, 095505, 2013), whose permittivity is the slab's own answer to a field in r²SCAN. With a hole the bands' fillings are held, with few or no empty bands, so VASP's warnings of too few bands and of their order are expected. The energy is minimised until a step gains under 3 meV, or for at most 16 steps (twice, if those still gain over 30), in PBEsol from the ground state's orbitals, and then in each other functional from the last one's. That aims at the state which grows out of the ground state, though where the hole pulls an empty level down, electrons can drift into it. HSE06 took one point of that mesh, plus r²SCAN's change from there to the whole mesh. Charges are Bader's, from critic2, and count the hole's own. They're only a rough guide to a shift, since a hole makes its atom's basin swell, and the border between two atoms of one element moves easily. So a species' gain of Bader electrons overstates what the hole draws from the slab, most of all where its atom is bonded to the surface. A bond here is a distance within about 0.4 Å of the sum of two covalent radii.", "scale": "The calculation gives only differences, so each functional is made to match one measured line of each element, which no shift depends on: Hf 4f7/2 at 14.2 eV from the Fermi level in hafnium (as given by the X-Ray Data Booklet), with HSE06 made to match r²SCAN on HfCl4 gas instead; N 1s at 405.52 eV in NH3 gas (as given by Jana and Herbert, 2023); C 1s at 290.84 eV in CH4 gas (as given by Wang and Chong, 2025); O 1s at 539.9 eV in H2O gas (as given by Ozaki et al., 2016); Ti 2p3/2 at 453.8 eV from the Fermi level in titanium (as given by the X-Ray Data Booklet), with HSE06 made to match r²SCAN on TiCl4 gas instead. ", "known_errors": "Our lab check was on OH, water and small molecules on oxides, half of them on TiO₂. r²SCAN missed 14 measured shifts between two lines of one element in one sample by 0.30 eV on average, or 11% of their mean size (HSE06 by 0.31 eV and PBEsol by 0.29 eV), and by 1.1 at most, and had the right sign in 14 of the 14 of 0.2 eV or more. It missed 4 distances between lines of unlike elements by 0.34 eV on average, or 0.16% (HSE06 by 0.26 eV and PBEsol by 0.53 eV), and by 0.5 at most. That met our own marks. It had no case like this one, with such a species on this sort of substrate, so these values' errors may be larger. A transition metal's own line in a compound is less sure: r²SCAN missed 6 measured shifts of Ti, Cr, Fe and Co between gases by 0.45 eV on average, or 18% (HSE06 by 0.30 eV). The scale of Hf and Ti is set in a metallic crystal, and carries over to other materials less well. On such scales r²SCAN's binding energies of gases were off from measurements by -0.1 to +0.1 eV for Sn, -1.2 to -0.3 eV for Ti, -1.1 to -0.3 eV for Cr, +0.3 to +0.4 eV for Fe and +0.2 to +0.9 eV for Co (at most 0.3%), and no other element was tested. A distance between such a line and another element's has that error too, and shifts between like compounds should be surer. On the molecules by which we chose the PAW files, r²SCAN's shifts differed on average from those of all-electron PySCF, whose whole core relaxes, by 0.04 eV for Hf (2%; 3 molecules; 0.25 eV in the final-state part alone), 0.04 eV for N (1%; 8 molecules; 0.02 eV in the final-state part alone), 0.05 eV for C (1%; 10 molecules; 0.03 eV in the final-state part alone), 0.03 eV for O (2%; 8 molecules; 0.05 eV in the final-state part alone) and 0.09 eV for Ti (3%; 3 molecules; 0.10 eV in the final-state part alone). In tests on a few insulators and semiconductors, a line moved by 0.03 eV on average and 0.16 at most with the holes twice as far apart, at the same coverage (21 holes, in PBEsol); by 0.03 eV on average and 0.10 at most with a thicker slab (9 holes, in PBEsol); by 0.01 eV on average and 0.08 at most with a finer k-mesh (15 holes, in PBEsol); by 0.03 eV on average and 0.13 at most with a cutoff of 600 eV and exact projectors (9 holes, in r²SCAN). Between our thin slabs of one compound, the distance of the substrate's own lines from each other varies by up to about 0.4 eV (0.7 in SrTiO₃). No shift of a surface species from a free molecule was checked against measurements, and such a one also has the error of the face's vacuum level. The lines are for this coverage, and include the field of the species in the other cells. In three PBEsol tests outside metals, a quarter of the coverage moved a line by 0.14 to 0.37 eV, or 14 to 27% of the species' change to the vacuum level. A line also depends on its structure: bonds 0.02 Å shorter moved one molecule's Hf 4f by 0.22 eV.", "substrate": {"about": "Its own lines are of a hole on one atom near the clean slab's middle, which is only 5 Å under its outermost atoms, moved by their initial-state shifts to the mean of that element's atoms there.", "binding_energy_eV": {"Ti 2p3/2": {"r²SCAN": 463.5, "HSE06": 463.84, "PBEsol": 463.03}, "O 1s": {"r²SCAN": 535.65, "HSE06": 535.76, "PBEsol": 535.69}}, "standard_deviation_of_those_atoms'_levels_in_r²SCAN_eV": {"Ti": 0.06, "O": 0.12}, "electronic_permittivity_in_the_slab's_middle_in_r²SCAN": 5.6, "change_of_the_vacuum_level_from_the_clean_face's_in_r²SCAN_eV": -0.67}, "lines": [{"line": "Hf 4f7/2", "atom": "Hf1", "which_is": "Hf in C11H24HfN3, bonded to 3 N and 5 C, and to O of the surface", "atoms_like_it_with_itself": 1, "bond_lengths_ang": {"N": [2.01, 2.08, 2.45], "C": [2.49, 2.5, 2.51, 2.52, 2.52], "surface O": [2.33]}, "height_over_the_clean_face's_outermost_heavy_atom_ang": 2.5, "binding_energy_eV": {"r²SCAN": 20.88, "HSE06": 20.84, "PBEsol": 20.57}, "shifts": [{"from": "free HfCp(NMe2)3's Hf bonded to 3 N and 5 C", "eV": {"r²SCAN": 0.44, "HSE06": 0.46, "PBEsol": 0.4}, "initial-state_part_in_r²SCAN_eV": 1.34, "final-state_part_in_r²SCAN_eV": -0.9}], "in_r²SCAN": {"bader_charge_without_and_with_the_hole_e": [2.33, 2.29], "species'_gain_of_bader_electrons_with_the_hole": 0.14, "correction_for_the_hole's_images_already_included_eV": 3.11}}, {"line": "N 1s", "atom": "N2", "which_is": "N in C11H24HfN3, bonded to H, 2 C and Hf", "atoms_like_it_with_itself": 1, "bond_lengths_ang": {"H": [1.02], "C": [1.48, 1.48], "Hf": [2.45]}, "height_over_the_clean_face's_outermost_heavy_atom_ang": 2.0, "binding_energy_eV": {"r²SCAN": 405.05, "HSE06": 405.14, "PBEsol": 405.1}, "shifts": [{"from": "free HfCp(NMe2)3's N bonded to 2 C and Hf (the mean of 3 such atoms, at 402.88 eV in r²SCAN, which lie from 402.71 to 402.98)", "eV": {"r²SCAN": 2.17, "HSE06": 2.27, "PBEsol": 2.02}, "initial-state_part_in_r²SCAN_eV": 2.57, "final-state_part_in_r²SCAN_eV": -0.4}], "in_r²SCAN": {"bader_charge_without_and_with_the_hole_e": [-1.2, -1.21], "species'_gain_of_bader_electrons_with_the_hole": 0.08, "correction_for_the_hole's_images_already_included_eV": 3.03}}, {"line": "C 1s", "atom": "C3", "which_is": "C in C11H24HfN3, bonded to H, 2 C and Hf", "atoms_like_it_with_itself": 5, "bond_lengths_ang": {"H": [1.08], "C": [1.41, 1.42], "Hf": [2.49]}, "height_over_the_clean_face's_outermost_heavy_atom_ang": 3.4, "binding_energy_eV": {"r²SCAN": 289.77, "HSE06": 289.88, "PBEsol": 289.82}, "shifts": [{"from": "free HfCp(NMe2)3's C bonded to H, 2 C and Hf", "eV": {"r²SCAN": -0.16, "HSE06": -0.15, "PBEsol": -0.17}, "initial-state_part_in_r²SCAN_eV": 0.72, "final-state_part_in_r²SCAN_eV": -0.88}], "in_r²SCAN": {"bader_charge_without_and_with_the_hole_e": [-0.2, -1.28], "species'_gain_of_bader_electrons_with_the_hole": 0.09, "range_of_the_like_atoms'_initial-state_shifts_from_this_one_eV": [-0.12, 0.05], "correction_for_the_hole's_images_already_included_eV": 3.14}}, {"line": "N 1s", "atom": "N4", "which_is": "N in C11H24HfN3, bonded to 2 C and Hf", "atoms_like_it_with_itself": 1, "bond_lengths_ang": {"C": [1.45, 1.45], "Hf": [2.08]}, "height_over_the_clean_face's_outermost_heavy_atom_ang": 4.3, "binding_energy_eV": {"r²SCAN": 402.52, "HSE06": 402.55, "PBEsol": 402.72}, "shifts": [{"from": "free HfCp(NMe2)3's N bonded to 2 C and Hf (the mean of 3 such atoms, at 402.88 eV in r²SCAN, which lie from 402.71 to 402.98)", "eV": {"r²SCAN": -0.36, "HSE06": -0.32, "PBEsol": -0.36}, "initial-state_part_in_r²SCAN_eV": 0.49, "final-state_part_in_r²SCAN_eV": -0.85}], "in_r²SCAN": {"bader_charge_without_and_with_the_hole_e": [-1.29, -1.2], "species'_gain_of_bader_electrons_with_the_hole": 0.11, "correction_for_the_hole's_images_already_included_eV": 3.27}}, {"line": "N 1s", "atom": "N5", "which_is": "N in C11H24HfN3, bonded to 2 C and Hf", "atoms_like_it_with_itself": 1, "bond_lengths_ang": {"C": [1.44, 1.45], "Hf": [2.01]}, "height_over_the_clean_face's_outermost_heavy_atom_ang": 2.3, "binding_energy_eV": {"r²SCAN": 402.71, "HSE06": 402.73, "PBEsol": 402.92}, "shifts": [{"from": "free HfCp(NMe2)3's N bonded to 2 C and Hf (the mean of 3 such atoms, at 402.88 eV in r²SCAN, which lie from 402.71 to 402.98)", "eV": {"r²SCAN": -0.17, "HSE06": -0.14, "PBEsol": -0.16}, "initial-state_part_in_r²SCAN_eV": 0.88, "final-state_part_in_r²SCAN_eV": -1.05}], "in_r²SCAN": {"bader_charge_without_and_with_the_hole_e": [-1.27, -1.19], "species'_gain_of_bader_electrons_with_the_hole": 0.1, "correction_for_the_hole's_images_already_included_eV": 3.06}}, {"line": "C 1s", "atom": "C6", "which_is": "C in C11H24HfN3, bonded to 3 H and N", "atoms_like_it_with_itself": 6, "bond_lengths_ang": {"H": [1.09, 1.1, 1.1], "N": [1.45]}, "height_over_the_clean_face's_outermost_heavy_atom_ang": 5.2, "binding_energy_eV": {"r²SCAN": 290.58, "HSE06": 290.61, "PBEsol": 290.57}, "shifts": [{"from": "free HfCp(NMe2)3's C bonded to 3 H and N", "eV": {"r²SCAN": -0.17, "HSE06": -0.15, "PBEsol": -0.16}, "initial-state_part_in_r²SCAN_eV": 0.67, "final-state_part_in_r²SCAN_eV": -0.84}], "in_r²SCAN": {"bader_charge_without_and_with_the_hole_e": [0.46, -0.75], "species'_gain_of_bader_electrons_with_the_hole": 0.1, "range_of_the_like_atoms'_initial-state_shifts_from_this_one_eV": [-0.24, 0.36], "correction_for_the_hole's_images_already_included_eV": 3.36}}, {"line": "O 1s", "atom": "O7", "which_is": "surface O bonded to Ti, and to Hf of the species", "atoms_like_it_with_itself": 1, "bond_lengths_ang": {"Ti": [1.76], "species Hf": [2.33]}, "hydrogen_bonds": ["accepted from O, 1.66 Å from the H"], "height_over_the_clean_face's_outermost_heavy_atom_ang": 0.2, "binding_energy_eV": {"r²SCAN": 535.19, "HSE06": 535.22, "PBEsol": 535.32}, "shifts": [{"from": "the substrate's own line", "eV": {"r²SCAN": -0.46, "HSE06": -0.54, "PBEsol": -0.37}, "initial-state_part_in_r²SCAN_eV": -0.65, "final-state_part_in_r²SCAN_eV": 0.19}], "in_r²SCAN": {"bader_charge_without_and_with_the_hole_e": [-1.15, -0.73], "correction_for_the_hole's_images_already_included_eV": 2.8}}], "agreement_of_the_functionals": {"shifts_whose_sign_they_agree_on": 7, "shifts_whose_sign_they_disagree_on": 0, "their_mean_span": "0.08 eV, or 15% of the shifts' mean size"}, "clean_face's_top_atoms'_binding_energies_in_r²SCAN_eV": ["O bonded to H and Ti, 0.1 Å deep: 536.17", "O bonded to H and Ti, 0.1 Å deep: 536.97", "O bonded to 2 Ti, 0.9 Å deep: 535.73", "O bonded to 3 Ti, 1.9 Å deep: 535.79", "O bonded to 3 Ti, 3.5 Å deep: 535.63"], "structure": {"about": "In Å, with z along the outward normal. The atoms with lines are numbered, and the rest of the species and the slab's nearest atoms follow.", "cell_ang": [[11.325, 0.0, 0.0], [0.0, 11.325, 0.0], [0.0, 0.0, 28.0]], "atoms": ["Hf1 0.00 0.00 0.00", "N2 -1.75 1.66 -0.42", "C3 0.25 -2.30 0.92", "N4 0.11 0.95 1.85", "N5 2.00 -0.07 -0.15", "C6 -1.01 1.07 2.75", "O7 0.13 0.58 -2.25", "H -1.81 1.60 -1.44", "C 0.12 -2.45 -0.48", "C -0.98 -1.83 1.43", "C -1.86 -1.66 0.34", "C -1.18 -2.05 -0.84", "H 0.91 -2.75 -1.16", "H 1.14 -2.50 1.51", "H -1.19 -1.61 2.46", "H -2.88 -1.33 0.40", "H -1.59 -2.02 -1.84", "C 2.37 1.28 -0.51", "C 3.14 -0.95 -0.08", "H 3.21 1.66 0.09", "H 2.65 1.35 -1.57", "H 1.54 1.99 -0.34", "H 2.82 -1.98 0.10", "H 3.73 -0.93 -1.00", "H 3.81 -0.66 0.74", "C 1.31 1.31 2.57", "H -1.93 0.67 2.32", "H -0.83 0.53 3.69", "H -1.21 2.12 3.04", "H 1.41 0.72 3.50", "H 2.20 1.13 1.98", "H 1.30 2.37 2.88", "C -3.14 1.53 0.08", "C -1.27 3.02 -0.10", "H -3.76 2.34 -0.32", "H -3.56 0.58 -0.23", "H -3.14 1.60 1.16", "H -0.30 3.19 -0.56", "H -1.18 3.11 0.98", "H -1.97 3.77 -0.49", "H 0.38 2.19 -2.55", "Ti 0.31 -0.20 -3.81", "H 4.34 1.85 -2.64", "H 2.84 3.24 -2.43", "H -3.57 2.37 -2.60", "O 0.58 3.15 -2.73", "O 4.62 0.89 -2.73", "O -3.38 -1.96 -3.36", "O -3.39 3.35 -2.54", "O 0.35 -1.96 -3.44", "O 3.79 3.31 -2.63", "O -3.91 0.86 -2.74", "O 4.03 -1.92 -3.35", "H -4.89 0.88 -2.60", "O -1.59 0.03 -4.40", "O 2.22 0.10 -4.35", "O -1.56 -3.60 -4.53", "Ti 4.12 -0.24 -4.04", "Ti 0.33 -3.63 -4.17", "Ti -3.45 -3.59 -4.16", "Ti -3.46 -0.31 -4.08", "O 0.32 -5.27 -3.36"]}, "run_times": ["the ground state of a slab in VASP, in PBEsol and then r²SCAN, with its answer to a field (164 atoms): 2,983 s on 16 vCPUs (AMD EPYC).", "the ground state of a slab in VASP, in PBEsol and then r²SCAN and then HSE06 (164 atoms): 5,225 s on 16 vCPUs (Intel Xeon).", "a core hole of a slab in VASP, in PBEsol and then r²SCAN, 7 runs (164 atoms): 833 to 1,735 s each on 16 vCPUs (AMD EPYC, Intel Xeon).", "a core hole of a slab in VASP, in PBEsol and then r²SCAN and then HSE06, 7 runs (164 atoms): 3,021 to 4,456 s each on 16 vCPUs (AMD EPYC, Intel Xeon)."]}